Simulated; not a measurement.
{"formula": "Zn2Mo3O8", "space_group": "P6_3mc", "property": "relaxed structure and ground state", "method": {"name": "PBEsol", "program": "VASP 6.6.1", "in_general": "The crystal is relaxed with density functional theory in VASP, a plane-wave PAW code, using PBEsol, a GGA functional, with spin. DFT starts from a learned potential's guess (PET-MAD or PET-OMat) where that lies near the starting structure, and from the starting structure too where the guess goes far. A few collinear magnetic orders are tried wherever a moment survives, and the relaxation keeps the starting symmetry unless such an order lowers it. All this is at 0 K, for perfectly ordered crystals, without zero-point energy, spin–orbit coupling, a Hubbard U or long-range dispersion forces. VASP gives the energies, forces and stresses, and our own optimiser moves the atoms and the cell, with the stress corrected for the finite cutoff."}, "values": {"volume_Å3_per_atom": 10.91, "density_g_per_cm3": 6.4, "formation_energy_eV_per_atom": -1.883, "band_gap_eV": 1.67, "least_direct_gap_eV": 1.71, "magnetic_order": "none"}, "structure": {"cell": {"a": 5.746, "c": 9.919}, "sites": [["Zn", "2b", "1/3", "2/3", 0], ["Zn", "2b", "1/3", "2/3", 0.4324], ["Mo", "6c", 0.1457, 0.8543, 0.699], ["O", "2a", 0, 0, 0.0579], ["O", "2b", "1/3", "2/3", 0.8044], ["O", "6c", 0.1663, 0.8337, 0.3163], ["O", "6c", 0.4883, 0.5117, 0.5842]], "relaxed_in": "PBEsol", "starting_structure": "a measured one from the Crystallography Open Database", "before_relaxation": {"space_group": "P6_3mc", "cell": {"a": 5.784, "c": 9.9}, "sites": [["Zn", "2b", "1/3", "2/3", 0], ["Zn", "2b", "1/3", "2/3", 0.4353], ["Mo", "6c", 0.146, 0.854, 0.6986], ["O", "2a", 0, 0, 0.0567], ["O", "2b", "1/3", "2/3", 0.8034], ["O", "6c", 0.1672, 0.8328, 0.3152], ["O", "6c", 0.4884, 0.5116, 0.5823]]}}, "measured": ["Measured at an unlisted temperature: a = 5.784 Å and c = 9.900 Å (Abe et al., Journal of Solid State Chemistry, 2009; COD 1563740). The relaxed volume is 1.1% smaller. In the measured cell, the relaxed fractional coordinates put every atom within 0.04 Å of its measured place."], "notes_on_the_results": {"notes": ["Relaxed Zn₂Mo₃O₈: space group P6_3mc, 26 atoms in the primitive cell, 10.91 Å³ per atom, 6.40 g/cm³", "Neighbours: Zn1 has 4 O (1 at 1.94 and 3 at 1.96 Å) [ZnO₄ tetrahedron, angles 103 to 115°]. Zn2 has 6 O (3 at 2.02 and 3 at 2.16 Å) [ZnO₆ octahedron, angles 77 to 96°]. Mo has 6 O at 1.95 to 2.14 Å and 2 Mo at 2.51 Å [MoO₆ octahedron, angles 79 to 101°]. O1 has 3 Mo at 2.02 Å. O2 has 1 Zn at 1.94 Å and 3 Mo at 2.14 Å. O3 has 2 Mo at 1.95 Å and 1 Zn at 2.02 Å. O4 has 2 Zn at 1.96 and 2.16 Å and 2 Mo at 2.07 Å. The shortest Zn–Mo distance is 3.24 Å and Zn–Zn 3.38 Å.", "Formation energy: −1.883 eV per atom, from hcp Zn (space group P6_3/mmc), bcc Mo (space group Im-3m) and O₂ molecules.", "Magnetism: no moments survive from a start with parallel spins.", "Band gap (PBEsol): 1.67 eV, indirect, from a point near k = (0.29, 0.24, 0) to a point near k = (0.43, 0, 0). At their nearest, the two edges' k-points lie 0.26 Å⁻¹ apart. The least direct gap is 1.71 eV, at a point near k = (0.43, 0, 0). Here k is in the reciprocal axes of the conventional cell."]}, "run_times": {"this_calculation": ["The learned potential PET-MAD, first guess at the structure, which DFT may not use (26 atoms): 13 s on 4 vCPUs (AMD EPYC).", "VASP, PBEsol single point, 2 runs (26 atoms): 84 s (81 k-points) and 3.3 min (32 k-points, spin-polarised, light settings) on 32 vCPUs (AMD EPYC).", "The learned potential PET-OMat, finite-difference Hessian to precondition DFT's relaxation (26 atoms): 11 s on 4 vCPUs (AMD EPYC).", "VASP, PBEsol relaxation (26 atoms, 32 k-points, 4 steps): 5.0 min on 32 vCPUs (AMD EPYC).", "VASP, PBEsol single point with band energies (26 atoms, 48 k-points, bands at 78 k-points): 7.0 min on 32 vCPUs (AMD EPYC).", "Together these used 9.0 vCPU-hours."]}}